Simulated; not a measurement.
{"formula": "PtRh3Te8", "space_group": "C2/m", "property": "relaxed structure and formation energy", "method": {"name": "r²SCAN+rVV10", "program": "dft", "known_error": "On layered crystals in our tests, it missed measured formation enthalpies by 0.08 eV per atom and volumes by 1.9% on average. Its competing phases and elements may have used any of our builds. Put on one zero, their energies agreed within 0.13 meV per atom in nine of ten, but about one magnetic run in fifty ended in another state."}, "notes": ["A learned potential took the relaxation's first steps, and DFT finished it. No distortion of lower symmetry was looked for, except any that an order of spins or orbitals brings, so the crystal may be unstable against one.", "The values with spin–orbit coupling rest on a further run, with no atom moved. All the others leave it out.", "The hull is built from a list of measured and predicted phases of these elements, in the same method. Most of those were relaxed by a learned potential and then loosely by DFT, which in a few left the potential's cell as it was.", "In our tests the cohesive energies of 22 transition metals missed by 0.4 eV per atom on average, and a compound carries its elements' errors in proportion.", "The states at the Fermi level are averaged over about 0.1 eV.", "A label such as Rh1 counts that element's sites, in the structure's order.", "The formation energy is relative to fcc Pt, fcc Rh and trigonal Te.", "Our list of phases has no other structure of this formula, so none was compared."], "structure": {"cell": {"a": 10.689, "b": 7.932, "c": 8.68, "beta": 127.73}, "sites": [["Pt", "2a", 0, 0, 0], ["Rh", "2b", 0, 0.5, 0], ["Rh", "4f", 0.25, 0.25, 0.5], ["Te", "4i", 0.0433, 0, 0.3396], ["Te", "4i", 0.4594, 0, 0.665], ["Te", "8j", 0.2105, 0.2535, 0.1677]], "relaxed_in": "r²SCAN+rVV10", "before_relaxation": {"source": "a calculated one from the Alexandria database", "space_group": "C2/m", "cell": {"a": 10.766, "b": 8.019, "c": 8.784, "beta": 127.76}, "sites": [["Pt", "2a", 0, 0, 0], ["Rh", "2b", 0, 0.5, 0], ["Rh", "4f", 0.25, 0.25, 0.5], ["Te", "4i", 0.0436, 0, 0.3385], ["Te", "4i", 0.4595, 0, 0.6669], ["Te", "8j", 0.2106, 0.2537, 0.1694]]}}, "values": {"formation_energy_eV_per_atom": -0.453, "energy_above_hull_meV_per_atom": 18, "cohesive_energy_eV_per_atom": 4.09, "band_gap_eV": 0.0, "states_at_fermi_level_per_eV_per_atom": 0.42, "unenhanced_sommerfeld_coefficient_mJ_per_K2_per_mol_of_atoms": 0.98, "density_g_per_cm3": 8.7, "volume_Å3_per_atom": 24.25, "magnetic_order": "none", "formation_energy_with_spin_orbit_eV_per_atom": -0.445, "band_gap_with_spin_orbit_eV": 0.0, "states_at_fermi_level_with_spin_orbit_per_eV_per_atom": 0.39, "dimensions_of_bonding": 2, "is_polar": false, "nearest_neighbours_Å": {"Rh–Te": 2.64, "Pt–Te": 2.69}, "neighbours": {"Pt": "6 Te at 2.69 Å [PtTe₆ octahedron, angles 83 to 97°]", "Rh1": "6 Te (4 at 2.65 and 2 at 2.66 Å) [RhTe₆ octahedron, angles 83 to 97°]", "Rh2": "6 Te (2 at 2.64, 2 at 2.65 and 2 at 2.66 Å) [RhTe₆ octahedron, angles 83 to 97°]", "Te1": "2 Rh at 2.64 Å and 1 Pt at 2.69 Å", "Te2": "3 Rh at 2.66 Å", "Te3": "2 Rh at 2.65 Å and 1 Pt at 2.69 Å"}, "shortest_distances_of_other_pairs_Å": {"Pt–Rh": 3.96, "Rh–Rh": 3.96}, "lowest_mixture_of_other_formulas": [{"formula": "RhTe2", "space_group": "C2/m", "share_of_atoms": 0.667, "formation_energy_eV_per_atom": -0.479, "structure_is_by_analogy": true}, {"formula": "Pt3RhTe8", "space_group": "C2/m", "share_of_atoms": 0.333, "formation_energy_eV_per_atom": -0.454, "structure_is_by_analogy": true}], "energy_above_that_mixture_meV_per_atom": 18}, "notes_on_the_results": {"notes": ["Through its 6 Te, Pt shares edges with 6 Rh. Through its 6 Te, each Rh shares edges with 2 Pt and 4 Rh.", "The strongest bonds, judged by their lengths, form layers, and the shortest contact between those is Te–Te at 3.43 Å.", "The RhTe₂ in the mixture lies 24 meV per atom below a measured form, which is in space group Pa-3 (COD 4124648).", "No lower state came from starting with parallel or opposed spins."]}, "run_times": {"relaxation_and_ground_state": ["The learned potential PET-MAD, first guess at the structure, which DFT may not use (12 atoms): 15 s on 4 vCPUs (AMD EPYC).", "r²SCAN+rVV10 single point (12 atoms, 36 k-points, spin-polarised): 20 s on 4 vCPUs (AMD EPYC).", "r²SCAN+rVV10 single point, 9 runs (light settings): from 8 s (12 atoms, 128 k-points) to 56 s (24 atoms, 64 k-points, spin-polarised) on 16 vCPUs (AMD EPYC), summing to 3.1 min.", "r²SCAN+rVV10 relaxation, 2 runs (12 atoms): 30 s (144 k-points, 8 steps) and 32 s (320 k-points, 5 steps) on 16 vCPUs (AMD EPYC).", "r²SCAN+rVV10 single point with band energies (12 atoms, 150 k-points, bands at 222 k-points): 24 s on 16 vCPUs (AMD EPYC).", "r²SCAN+rVV10 single point with density of states (12 atoms, 75 k-points, 600-point k-mesh for the density of states): 17 s on 16 vCPUs (AMD EPYC).", "r²SCAN+rVV10+SOC single point with density of states (12 atoms, 75 k-points, 600-point k-mesh for the density of states): 67 s on 16 vCPUs (AMD EPYC).", "Together these used 97 vCPU-minutes."]}}